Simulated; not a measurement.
{"formula": "LiSeF5", "space_group": "Cc", "property": "band gap", "method": {"name": "HSE06, without phonons or spin–orbit coupling, but for the values that name the coupling", "program": "dft"}, "notes": ["Coordinates of k are in the reciprocal axes of the conventional cell."], "caution": "The crystal's structure or ground state is in some doubt; see the notes after the results.", "structure": {"cell": {"a": 8.837, "b": 6.774, "c": 7.077, "beta": 112.14}, "sites": [["Li", "4a", 0, 0.156, 0], ["Se", "4a", 0.224, 0.2759, 0.724], ["F", "4a", 0.0928, 0.3332, 0.8723], ["F", "4a", 0.1459, 0.0149, 0.6926], ["F", "4a", 0.3274, 0.4807, 0.3039], ["F", "4a", 0.3883, 0.2027, 0.6329], ["F", "4a", 0.3586, 0.1935, 0.9544]], "relaxed_in": "r²SCAN", "starting_structure": "a calculated one from the Alexandria database"}, "values": {"band_gap_eV": 7.16, "gap_type": "indirect", "valence_top_at": "Γ", "conduction_bottom_at": "zone-boundary point k = (0.5, 0.5, −0.5)", "least_direct_gap_eV": 7.21, "least_direct_gap_at": "zone-boundary point k = (0.5, 0.5, −0.5)", "band_gap_with_spin_orbit_eV": 7.14}, "ground_state": {"method": "r²SCAN", "program": "dft", "energy_above_hull_meV_per_atom": 14, "band_gap_eV": 6.01, "magnetic_order": "none"}, "notes_on_the_results": {"notes": ["The gap with spin–orbit coupling is HSE06's, less the 0.02 eV that the coupling takes from the gap in r²SCAN on this structure.", "The remaining notes are on the crystal's structure and ground state.", "The crystal's relaxation moved far from the starting structure."], "on_the_method": {"known_error": "In our tests on 19 halides to which it gave over 6 eV, HSE06 was 2 eV narrower than the measured gap on average."}}, "run_times": {"this_property": ["HSE06 single point with band energies (14 atoms, 30 k-points, bands at 6 k-points): 14 s on 16 vCPUs (AMD EPYC).", "r²SCAN+SOC single point with band energies (14 atoms, 48 k-points, with a search for the band edges over many further k-points): 24 s on 16 vCPUs (AMD EPYC).", "Together these used 10 vCPU-minutes.", "Of these, the runs added for a study of the band edges with spin–orbit coupling (methods run: r²SCAN+SOC) used 6.4 vCPU-minutes.", "A calculation may also rest on runs that weren't added for it."]}}